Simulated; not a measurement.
{"material": "amorphous Hf₀.₆Y₀.₄O₁.₈ on InP", "family": "amorphous insulators on silicon, germanium and other cubic channels", "design": {"channel": "InP", "host": "Hf", "guest": "Y", "share": 0.4, "nitrogen": 0}, "what": "one cell of amorphous Hf₀.₆Y₀.₄O₁.₈", "formula": "Hf21Y14O63", "method": "Quenched from the melt with the learned potential PET-MAD, which also gave the vibrations, and relaxed with its cell in r²SCAN (our DFT code). The gap with vibrations is from one snapshot, so its difference from the gap at rest is noisy. A gap is at Γ. It passes over one filled level for every 20 anions, and up to as many empty ones that are spread over fewer than ten atoms. The optical permittivity is from r²SCAN in VASP.", "check_against_measurements": {"summary": "This method failed its check, against internal photoemission from one group on 12 channels and photoemission from seven groups on silicon. Between channels, a change in the insulator's conduction edge over the channel's valence edge was 0.68 eV off (root mean square), where 0.5 was allowed and predicting no change gives 0.70. A change of insulator was 0.69 eV off for electrons, against 0.64, and 0.87 for holes, against 0.92. Without silica, both were about twice as far off as predicting no change. Against internal photoemission, the conduction edges of insulators other than silica lay 0.5 eV too low on silicon, on average, and 0.5 eV too high on germanium. Barriers for holes were 0.7 eV too high on average, and Al₂O₃'s and HfO₂'s on silicon 0.9 to 2.3 eV too high. Nine of the alloy channels weren't compared, SiGe among them. The channel's gap, which the barrier for electrons subtracts, is unchecked, as are the density, the permittivity and the bonds.", "properties": {}}, "caveats": ["By our own rule, a cell is partly crystallised if its cations' strongest Bragg peak is over half a perfect crystal's. Glassy ones have 0.15 to 0.4 of it, and some lie between.", "The hybrid's gaps of these glasses can miss those of real films by about 2 eV either way. Silica's is 9.9 eV against a measured 8.9 (Afanas'ev and Stesmans, 2000)."], "quench_ps": 13.8, "partly_crystallised": false, "density_g_cm3": 6.99, "optical_permittivity_zz": 3.814, "gap_ev": {"r2scan": 4.444, "hse06": 5.475, "dielectric_dependent_pbe0": 6.335, "dielectric_dependent_pbe0_with_vibrations": 6.132}, "cations": {"Hf": {"anions_around": 5.952, "median_bond_angstrom": 2.092}, "Y": {"anions_around": 6.357, "median_bond_angstrom": 2.287}}, "largest_force_left_ev_angstrom": 0.021, "structure_from_learned_potential": {"lattice_angstrom": [[11.215, 0.0, 0.0], [0.0, 11.215, 0.0], [0.0, 0.0, 11.215]], "sites_fractional": [["O", 0.0875, 0.6184, 0.3694], ["Hf", 0.2291, 0.6382, 0.2191], ["Hf", 0.5106, 0.4025, 0.1479], ["O", 0.4888, 0.3307, 0.3184], ["Hf", 0.8056, 0.421, 0.1649], ["Hf", 0.1021, 0.7147, 0.9811], ["O", 0.914, 0.7737, 0.9725], ["O", 0.3092, 0.4474, 0.5341], ["Y", 0.1007, 0.099, 0.9036], ["O", 0.2888, 0.7374, 0.3578], ["O", 0.9744, 0.3717, 0.5374], ["O", 0.8834, 0.5509, 0.2522], ["O", 0.3754, 0.9087, 0.8291], ["O", 0.2801, 0.7504, 0.0653], ["Y", 0.8614, 0.1761, 0.728], ["Y", 0.4236, 0.9419, 0.4864], ["O", 0.4196, 0.5861, 0.168], ["O", 0.2897, 0.9896, 0.1408], ["O", 0.7051, 0.2528, 0.8219], ["Hf", 0.8326, 0.6028, 0.8825], ["O", 0.2599, 0.6677, 0.837], ["Hf", 0.583, 0.6795, 0.2558], ["O", 0.0301, 0.0397, 0.0727], ["O", 0.1894, 0.5434, 0.038], ["O", 0.8834, 0.4617, 0.7758], ["O", 0.3878, 0.2774, 0.0896], ["O", 0.5449, 0.82, 0.1513], ["O", 0.017, 0.1046, 0.4127], ["O", 0.998, 0.0419, 0.6574], ["Hf", 0.2426, 0.8315, 0.75], ["O", 0.5447, 0.0404, 0.8837], ["Hf", 0.4294, 0.0747, 0.7589], ["O", 0.6399, 0.5204, 0.2067], ["Hf", 0.8929, 0.9319, 0.0551], ["O", 0.7717, 0.3165, 0.3265], ["O", 0.1647, 0.28, 0.9928], ["O", 0.5025, 0.0647, 0.354], ["Y", 0.126, 0.9978, 0.243], ["Hf", 0.2868, 0.5448, 0.6858], ["O", 0.2772, 0.986, 0.6409], ["O", 0.9276, 0.8917, 0.2332], ["Y", 0.8732, 0.9737, 0.4197], ["Hf", 0.3298, 0.3048, 0.9189], ["O", 0.4687, 0.541, 0.699], ["Y", 0.1398, 0.4378, 0.4363], ["Y", 0.0469, 0.4101, 0.8935], ["O", 0.5223, 0.0655, 0.1235], ["Hf", 0.1257, 0.3413, 0.1627], ["O", 0.2275, 0.4596, 0.2606], ["O", 0.0702, 0.7168, 0.1621], ["Y", 0.659, 0.1423, 0.9918], ["Y", 0.6257, 0.1883, 0.4494], ["O", 0.4969, 0.716, 0.9185], ["O", 0.2389, 0.4225, 0.8072], ["O", 0.8598, 0.6728, 0.4827], ["O", 0.8038, 0.17, 0.5385], ["Y", 0.3703, 0.1431, 0.2329], ["Hf", 0.1644, 0.7288, 0.4893], ["O", 0.7892, 0.5354, 0.0291], ["Y", 0.9149, 0.875, 0.7424], ["O", 0.6663, 0.5296, 0.8134], ["O", 0.3037, 0.7232, 0.6102], ["Y", 0.4234, 0.9126, 0.0233], ["O", 0.8743, 0.0171, 0.8737], ["Hf", 0.9277, 0.7044, 0.2999], ["O", 0.1806, 0.1917, 0.2297], ["Hf", 0.6168, 0.9673, 0.2408], ["Hf", 0.9092, 0.259, 0.4174], ["O", 0.4504, 0.4504, 0.9637], ["Hf", 0.5959, 0.3736, 0.7559], ["Hf", 0.1264, 0.0021, 0.5373], ["Hf", 0.6895, 0.7615, 0.4963], ["O", 0.6067, 0.352, 0.5804], ["O", 0.5646, 0.779, 0.623], ["O", 0.0941, 0.8325, 0.6329], ["O", 0.7639, 0.7302, 0.7688], ["Hf", 0.5788, 0.6796, 0.7673], ["O", 0.5107, 0.0785, 0.5975], ["O", 0.7462, 0.7585, 0.2989], ["Y", 0.9262, 0.5394, 0.6093], ["O", 0.287, 0.1373, 0.8565], ["O", 0.1141, 0.8708, 0.8746], ["O", 0.7955, 0.8886, 0.5717], ["O", 0.6556, 0.3153, 0.0927], ["Hf", 0.3669, 0.6093, 0.9823], ["O", 0.257, 0.0222, 0.4067], ["O", 0.0127, 0.241, 0.8129], ["O", 0.0235, 0.3441, 0.3103], ["O", 0.5815, 0.6192, 0.4278], ["O", 0.019, 0.61, 0.8634], ["O", 0.962, 0.3678, 0.0789], ["O", 0.7377, 0.9964, 0.0964], ["Y", 0.4902, 0.4586, 0.4698], ["O", 0.1183, 0.5757, 0.5964], ["O", 0.0667, 0.8696, 0.4178], ["O", 0.4574, 0.2661, 0.7897], ["O", 0.7353, 0.0641, 0.3346], ["O", 0.5706, 0.8496, 0.3875]]}, "structure_after_r2scan": {"lattice_angstrom": [[11.524, -0.405, -0.067], [-0.405, 11.175, 0.179], [-0.067, 0.179, 11.086]], "sites_fractional": [["O", 0.0843, 0.6366, 0.3483], ["Hf", 0.2131, 0.6439, 0.2031], ["Hf", 0.5217, 0.4029, 0.1754], ["O", 0.5056, 0.3081, 0.3385], ["Hf", 0.8111, 0.4226, 0.1657], ["Hf", 0.0686, 0.7101, 0.9467], ["O", 0.8872, 0.7542, 0.9453], ["O", 0.3023, 0.4549, 0.5384], ["Y", 0.1099, 0.097, 0.8553], ["O", 0.292, 0.7272, 0.3443], ["O", 0.9822, 0.3933, 0.5461], ["O", 0.8945, 0.5796, 0.2043], ["O", 0.3464, 0.931, 0.8431], ["O", 0.3379, 0.7126, 0.0901], ["Y", 0.8543, 0.1628, 0.741], ["Y", 0.4428, 0.9057, 0.5089], ["O", 0.4635, 0.5427, 0.2805], ["O", 0.2989, 0.9634, 0.1282], ["O", 0.7168, 0.2411, 0.8379], ["Hf", 0.8066, 0.588, 0.866], ["O", 0.22, 0.6894, 0.8274], ["Hf", 0.5952, 0.6679, 0.2713], ["O", 0.0231, 0.0297, 0.0291], ["O", 0.1556, 0.5665, 0.0186], ["O", 0.8022, 0.4611, 0.732], ["O", 0.4174, 0.2619, 0.0972], ["O", 0.5721, 0.8051, 0.151], ["O", 0.9947, 0.1044, 0.4416], ["O", 0.0027, 0.0498, 0.6847], ["Hf", 0.227, 0.8543, 0.7414], ["O", 0.5372, 0.0379, 0.8924], ["Hf", 0.4233, 0.0951, 0.7774], ["O", 0.6654, 0.5343, 0.1825], ["Hf", 0.8728, 0.931, 0.0249], ["O", 0.8048, 0.3361, 0.3284], ["O", 0.1826, 0.317, 0.01], ["O", 0.496, 0.0388, 0.3651], ["Y", 0.123, 0.9579, 0.1864], ["Hf", 0.2908, 0.5725, 0.6685], ["O", 0.2305, 0.0372, 0.6773], ["O", 0.9249, 0.8748, 0.1931], ["Y", 0.8731, 0.9704, 0.3681], ["Hf", 0.347, 0.3224, 0.9393], ["O", 0.4683, 0.5759, 0.6552], ["Y", 0.1412, 0.4617, 0.4351], ["Y", 0.0241, 0.4047, 0.9379], ["O", 0.5244, 0.0433, 0.1328], ["Hf", 0.1293, 0.3066, 0.1877], ["O", 0.2134, 0.4633, 0.2442], ["O", 0.1013, 0.76, 0.1214], ["Y", 0.6459, 0.1504, 0.0082], ["Y", 0.61, 0.183, 0.4682], ["O", 0.4634, 0.7201, 0.8794], ["O", 0.2945, 0.4683, 0.8222], ["O", 0.8755, 0.6695, 0.4783], ["O", 0.7878, 0.1986, 0.5615], ["Y", 0.3777, 0.1154, 0.2288], ["Hf", 0.1728, 0.7635, 0.4632], ["O", 0.8443, 0.4663, 0.9849], ["Y", 0.9089, 0.8691, 0.7247], ["O", 0.6318, 0.5372, 0.8472], ["O", 0.3099, 0.7608, 0.6096], ["Y", 0.4377, 0.8917, 0.0225], ["O", 0.8356, 0.9893, 0.8518], ["Hf", 0.9282, 0.7148, 0.3018], ["O", 0.188, 0.1474, 0.2325], ["Hf", 0.6155, 0.9558, 0.2561], ["Hf", 0.91, 0.2659, 0.4435], ["O", 0.4267, 0.4777, 0.0273], ["Hf", 0.6363, 0.3718, 0.7586], ["Hf", 0.1112, 0.0122, 0.5408], ["Hf", 0.712, 0.7582, 0.5098], ["O", 0.5877, 0.3444, 0.5905], ["O", 0.5804, 0.8116, 0.6242], ["O", 0.0832, 0.843, 0.6145], ["O", 0.7619, 0.7063, 0.7122], ["Hf", 0.5692, 0.6838, 0.751], ["O", 0.4908, 0.0751, 0.6127], ["O", 0.7619, 0.7891, 0.3249], ["Y", 0.9369, 0.555, 0.62], ["O", 0.2888, 0.1678, 0.866], ["O", 0.0882, 0.871, 0.8545], ["O", 0.8249, 0.9009, 0.5479], ["O", 0.6608, 0.3185, 0.1112], ["Hf", 0.3353, 0.6056, 0.9532], ["O", 0.2515, 0.9441, 0.4569], ["O", 0.0031, 0.25, 0.8304], ["O", 0.0597, 0.3101, 0.3509], ["O", 0.6299, 0.6029, 0.4481], ["O", 0.986, 0.5923, 0.8218], ["O", 0.9705, 0.3368, 0.1217], ["O", 0.7476, 0.0104, 0.1031], ["Y", 0.4872, 0.4632, 0.4728], ["O", 0.1339, 0.6025, 0.5815], ["O", 0.0495, 0.8687, 0.3806], ["O", 0.4861, 0.2811, 0.8294], ["O", 0.7248, 0.0708, 0.3483], ["O", 0.5682, 0.8222, 0.3907]]}, "run_times": ["r²SCAN and HSE06 on the channel's crystal in our DFT code (8 atoms): 28 s on 16 vCPUs (AMD EPYC).", "melt, quench and vibrations of the glass with PET-MAD, 6 runs (98 atoms): 840 to 2,574 s each on 4 vCPUs (AMD EPYC, Intel Xeon).", "r²SCAN relaxation of the glass in our DFT code, 6 runs (98 atoms): 110 to 1,325 s each on 16 vCPUs (AMD EPYC, Intel Xeon).", "levels of the glass in our DFT code, once with HSE06 and twice with dielectric-dependent PBE0, 6 runs (98 atoms): 412 to 1,794 s each on 16 vCPUs (AMD EPYC, Intel Xeon).", "melt and quench of the insulator on the channel with PET-MAD, 10 runs (240 atoms): 470 to 1,555 s each on 16 vCPUs (AMD EPYC, Intel Xeon).", "r²SCAN relaxation of the stack in our DFT code, 10 runs (240 atoms): 395 to 1,378 s each on 16 vCPUs (AMD EPYC, Intel Xeon)."]}